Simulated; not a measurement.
{"formula": "Bi2FeTiO6", "space_group": "P1", "property": "electric field gradients and quadrupole couplings", "method": {"name": "r²SCAN+U (U = 2.5 eV on Fe and 1.4 eV on Ti)", "program": "dft", "known_error": "In our tests on 74 crystals, none a known magnet or with a U, 83 quadrupole couplings lay typically 10% from the measured ones, but small ones can be far off, and in four salts with nearly degenerate d orbitals Fe's Mössbauer splittings were mostly 1.6 to 3 times too large."}, "notes": ["The gradients are for atoms at rest. Vzz is the tensor's principal value of largest size. A coupling is the size of eQVzz/h, for the isotope's tabulated quadrupole moment Q (Stone, IAEA, INDC(NDS)-0833, 2021, and for Bi arXiv:2503.19488). A site's number counts its element's sites in the structure's order. The gradients are calculated with harder PAW data than usual, which can change the gradients at elements other than Bi by about a tenth.", "Spin–orbit coupling is left out, which can move the gradients at and beside Bi. In our tests it moved some heavy elements' by next to nothing, and Bi's in Bi₂Se₃ by over half.", "The gradients are those of the magnetic state, whose order, uneven filling of the orbitals or slight distortion can give a site a gradient or an asymmetry that the structure's symmetry forbids. Where it makes a site's atoms differ, the largest is given. An NQR line leaves out the hyperfine field of that order, which would split it.", "The remaining notes are on the crystal's structure and ground state.", "In our tests on oxides, the gap in r²SCAN with a U missed measured ones by 0.5 eV on average, and was about as often too wide as too narrow.", "With spin–orbit coupling a gap in r²SCAN+U is usually too narrow, so it needn't be nearer the real one than the gap without.", "r²SCAN+U can choose the wrong magnetic order, or give one to a crystal that really has none.", "With a U, an order of the d orbitals can distort a crystal far more than it really does."], "caution": "Some of these results are doubtful; see the notes after them.", "structure": {"cell": {"a": 5.575, "b": 5.648, "c": 5.658, "alpha": 92.71, "beta": 118.37, "gamma": 118.22}, "sites": [["Bi", "1a", 0, 0, 0], ["Bi", "1a", 0.0176, 0.5134, 0.508], ["Fe", "1a", 0.4565, 0.2314, 0.674], ["Ti", "1a", 0.4457, 0.7281, 0.164], ["O", "1a", 0.3072, 0.3964, 0.8501], ["O", "1a", 0.3477, 0.4745, 0.3561], ["O", "1a", 0.47, 0.0343, 0.3543], ["O", "1a", 0.4699, 0.9193, 0.8536], ["O", "1a", 0.901, 0.8903, 0.3372], ["O", "1a", 0.9512, 0.5729, 0.8694]], "relaxed_in": "r²SCAN+U (U = 2.5 eV on Fe and 1.4 eV on Ti)", "starting_structure": "a calculated one from the Materials Project"}, "values": {"sites": {"Bi1": {"Vzz_1e21_V_per_m2": -15.6, "asymmetry": 0.73, "Vzz_axis": "at 32° to its shortest bond (to O)", "isotope": "209Bi", "quadrupole_coupling_size_MHz": 159, "highest_NQR_line_MHz": 25.4}, "Bi2": {"Vzz_1e21_V_per_m2": -48.7, "asymmetry": 0.02, "Vzz_axis": "at 35° to its shortest bond (to O)", "isotope": "209Bi", "quadrupole_coupling_size_MHz": 496, "highest_NQR_line_MHz": 82.7}, "Fe": {"Vzz_1e21_V_per_m2": 15.6, "asymmetry": 0.35}, "Ti": {"Vzz_1e21_V_per_m2": 2.63, "asymmetry": 0.21, "isotope": "49Ti", "quadrupole_coupling_size_MHz": 15.7, "highest_NQR_line_MHz": 3.36}, "O1": {"Vzz_1e21_V_per_m2": -3.6, "asymmetry": 0.92, "isotope": "17O", "quadrupole_coupling_size_MHz": 2.23, "highest_NQR_line_MHz": 0.597}, "O2": {"Vzz_1e21_V_per_m2": 1.7, "asymmetry": 0.72, "isotope": "17O", "quadrupole_coupling_size_MHz": 1.05, "highest_NQR_line_MHz": 0.292}, "O3": {"Vzz_1e21_V_per_m2": -2.44, "asymmetry": 0.99, "isotope": "17O", "quadrupole_coupling_size_MHz": 1.51, "highest_NQR_line_MHz": 0.399}, "O4": {"Vzz_1e21_V_per_m2": 3.46, "asymmetry": 0.68, "isotope": "17O", "quadrupole_coupling_size_MHz": 2.14, "highest_NQR_line_MHz": 0.598}, "O5": {"Vzz_1e21_V_per_m2": 3.28, "asymmetry": 0.37, "isotope": "17O", "quadrupole_coupling_size_MHz": 2.03, "highest_NQR_line_MHz": 0.594}, "O6": {"Vzz_1e21_V_per_m2": 2.64, "asymmetry": 0.7, "isotope": "17O", "quadrupole_coupling_size_MHz": 1.64, "highest_NQR_line_MHz": 0.455}}}, "ground_state": {"method": "r²SCAN+U", "program": "dft", "energy_above_hull_meV_per_atom": 39, "magnetic_order": "antiferromagnetic"}, "notes_on_the_results": {"notes": ["By Löwdin's projections, Bi1's p orbital along the axis of Vzz holds 0.57 electrons, and the two across it 0.52 each on average; Bi2's p orbital along the axis of Vzz holds 0.64 electrons, and the two across it 0.52 each on average. These counts move charge from anions to cations, so they compare only between sites with like neighbours, and to about 0.03 electron. In our tests an imbalance of under 0.2 electron followed the gradient poorly.", "Where the asymmetry is near 1, Vzz's sign and axis say little.", "The remaining notes are on the crystal's structure and ground state.", "The crystal's relaxation began in space group R3 with 10 atoms in the primitive cell, and didn't keep that symmetry.", "The electrons with a U may settle in several states, and this is the lowest that a search found in this cell."]}, "run_times": {"this_property": ["r²SCAN+U single point with electric field gradients (20 atoms, 200 k-points, spin-polarised, 800 eV cutoff): 3.4 min on 16 vCPUs (AMD EPYC).", "r²SCAN+U single point (20 atoms, 200 k-points, spin-polarised): 1.9 min on 16 vCPUs (AMD EPYC).", "Together these used 85 vCPU-minutes."]}}